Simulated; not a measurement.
{"formula": "Mo2C", "space_group": "Pbcn", "property": "dilute substitutional solute", "of": {"solute": "Se"}, "method": {"name": "r²SCAN supercell, relaxed in a fixed cell and corrected for its strain", "program": "dft", "known_error": "In pure non-magnetic metals, plain r²SCAN missed 22 measured heats of solution by 0.13 eV on average and up to 0.5, 32 changes of volume by 0.6 Å³ and up to 3.8, with transition metals' the worst, and 18 bindings with a vacancy by 0.07 eV and up to 0.2, and all three heats at saturation were 0.3 to 0.7 eV too high; no compound was checked."}, "notes": ["One atom of Se took the place of one of C or Mo in a supercell of 48 atoms that repeats every 9.3 Å, and the atoms were relaxed in the fixed cell. Each of two unlike sites was calculated.", "No site between the atoms was calculated. Each relaxation kept its starting symmetry, so a lower form with less would have been missed. Zero-point motion and the entropy of vibrations are left out."], "caution": "Some of these results are doubtful; see the notes after them.", "values": {"replaces": "C", "heat_of_solution_from_its_element_eV": 3.61, "chemical_potential_of_the_replaced_atom_for_that_heat_from_its_element_eV": -0.4, "heat_of_solution_at_saturation_eV": 4.73, "change_of_volume_Å3_per_solute_atom": 15.4}, "structure": {"cell": {"a": 4.721, "b": 6.053, "c": 5.211}, "sites": [["Mo", "8d", 0.2456, 0.1223, 0.0797], ["C", "4c", 0, 0.3778, 0.25]], "relaxed_in": "r²SCAN", "starting_structure": "a calculated one from the Materials Project"}, "ground_state": {"method": "r²SCAN", "program": "dft", "energy_above_hull_meV_per_atom": 0, "magnetic_order": "none"}, "notes_on_the_results": {"notes": ["Its heat of solution on C is 3.61 eV, counted from trigonal Se (space group P3_121). That is for the growth of the host that favours the solute most, with a chemical potential, counted from the element at 0 K, of −0.40 eV for C, in equilibrium with elemental Mo. It would be 3.80 eV on Mo, in the growth that favours each. So those differences aren't site preferences. In a growth in which the host is poorest in C, the Se prefers the site of C to that of Mo by 0.27 eV. In a growth in which the host is poorest in Mo, the Se prefers the site of C to that of Mo by 0.03 eV. At saturation the heat on C is 4.73 eV, with chemical potentials, counted from the elements at 0 K, of −1.12 eV for Se and −0.40 eV for C, in equilibrium with elemental Mo and solid MoSe₂ from the Materials Project. The higher that is, the less dissolves.", "Relaxing moves the nearest atoms: 6 Mo by 0.25 Å outwards on average. By the cell's stress and the host's bulk modulus, each atom of Se would swell the crystal by 15.4 Å³, or 124% of a mean atom's volume. For the fixed cell's strain, 0.25 eV has been taken off its energy there. For so large a misfit, larger cells changed the heats by up to 0.2 eV in our tests. No moment was put on the solute."]}, "run_times": {"this_property": ["Choice of a supercell: 1 s on 16 vCPUs (Intel Xeon).", "r²SCAN single point (12 atoms, 1,024 k-points): 49 s on 4 vCPUs (Intel Xeon Platinum 8259CL).", "r²SCAN single point, 6 runs: from 7 s (12 atoms, 1,024 k-points) to 4.4 min (48 atoms, 256 k-points) on 16 vCPUs (AMD EPYC), summing to 8.8 min.", "r²SCAN relaxation in a fixed cell, 4 runs (48 atoms, 3×3×3 k-mesh): from 36 s (5 steps) to 1.7 min (11 steps) on 16 vCPUs (AMD EPYC), summing to 4.3 min.", "Together these used 3.6 vCPU-hours.", "Its runs, timed or not, include those on the perfect crystal, but not any shared ones behind its elements' energies and its competing phases."]}}